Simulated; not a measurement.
{"formula": "KSn4(PO4)3", "space_group": "R3c", "property": "effective masses", "method": {"name": "r²SCAN without spin–orbit coupling or phonons, as the bare bands' conductivity masses, averaged over each edge's carriers at 300 K", "program": "The DFT code and BoltzTraP2 26.3.1", "known_error": "We have no test on bands as narrow as its holes', whose masses depend strongly on the functional, and whose real carriers often hop as small polarons, while in our tests the electrons' masses of 12 semiconductors were 8% off HSE06's."}, "notes": ["A carrier's mass is the harmonic mean over directions.", "The distance to the next band is the least at one k-point, among the states within 0.1 eV of the edge.", "Spin–orbit coupling on its heavy atoms can change the masses markedly.", "The remaining notes are on the crystal's structure and ground state.", "The gap in r²SCAN is typically 20 to 30% too narrow, by our tests."], "structure": {"cell": {"a": 9.829, "c": 24.57}, "sites": [["K", "6a", 0, 0, -0.0007], ["Sn", "6a", 0, 0, 0.1492], ["Sn", "18b", 0.1593, 0.409, 0.453], ["P", "18b", 0.005, 0.4703, 0.2494], ["O", "18b", 0.0114, 0.4681, 0.6932], ["O", "18b", 0.0381, 0.2504, 0.9137], ["O", "18b", 0.1119, 0.3712, 0.1266], ["O", "18b", 0.1673, 0.4907, 0.2634]], "relaxed_in": "r²SCAN", "starting_structure": "a measured one from the Crystallography Open Database"}, "values": {"electron_mass_mₑ": 1.7, "electron_masses_by_direction_mₑ": {"in the ab plane": 1.9, "along c": 1.4}, "electron_density_of_states_mass_mₑ": 3.2, "effective_density_of_conduction_states_at_300_K_per_cm3": 1.4e+20, "conduction_bottom_at": "Γ", "distance_to_the_next_conduction_band_eV": 0.0, "hole_mass_mₑ": 5.9, "hole_masses_by_direction_mₑ": {"in the ab plane": 4.8, "along c": 11}, "hole_density_of_states_mass_mₑ": 6.4, "effective_density_of_valence_states_at_300_K_per_cm3": 4.1e+20, "valence_top_at": "Γ", "distance_to_the_next_valence_band_eV": 0.0}, "ground_state": {"method": "r²SCAN", "program": "dft", "energy_above_hull_meV_per_atom": 0, "magnetic_order": "none"}, "notes_on_the_results": {"notes": ["Two bands meet at the conduction bottom, to within 5 meV.", "Two bands meet at the valence top, to within 5 meV."]}, "run_times": {"this_property": ["r²SCAN single point with band energies, 5 runs (40 atoms, 16 k-points): from 20 s (bands at 16 k-points) to 4.9 min (bands at 320 k-points) on 16 vCPUs (AMD EPYC), summing to 11 min.", "r²SCAN single point with band energies (40 atoms, 16 k-points, bands at 1 k-point): 23 s on 4 vCPUs (AMD EPYC).", "BoltzTraP2, band interpolation and Boltzmann transport (40 atoms, 12 bands, 120 irreducible k-points): 6 s on 4 vCPUs (AMD EPYC).", "Together these used 3.0 vCPU-hours."]}}